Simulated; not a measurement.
{"formula": "YSc5N6", "space_group": "C2/m", "property": "point defect", "of": {"defect": "Zr on Sc's site", "site": ["Sc", "4h", 0, 0.1689, 0.5]}, "method": {"name": "DD-RSH-CAM supercell at one k-point, with the atoms held where r²SCAN left them after a search in PBEsol, and corrected for its size", "program": "VASP 6.6.1, with our DFT code for the band gap and the permittivities, and pydefect 0.10.1 for the correction", "known_error": "Seventeen donors' levels were 0.19 eV from measured ones on average, but the six deeper than 0.1 eV were 0.4 off and the worst 1.7."}, "notes": ["Charges from +1 to −1 were calculated, in a supercell of 72 atoms whose images lie 9.7 Å apart. There, at one mean-value k-point, away from Γ, VASP relaxed twelve defect structures with PBEsol, and then, with r²SCAN, the best at each charge that the defect held. A relaxation stops, often at its first step in the second functional, once it is predicted to gain under 4 meV more in the first or 8 meV in the second, and that gain is counted. One that runs out of steps may have up to 50 meV left. The size correction (after Kumagai and Oba) uses a static permittivity of 61 to 68 by axis. Of three sites it is on the one that is lowest at a charge of +1, by 0.00 and 0.03 eV in PBEsol. Its other charges were started only there, and on another site its levels may differ.", "Only the nearest neighbours are listed, so longer bonds may be left out.", "A shallow level's depth isn't the hybrid's own, since the model takes its mass and permittivity from the study in r²SCAN."], "caution": "Some of these results are doubtful; see the notes after them.", "values": {"host_band_gap_eV": 0.97, "stable_charges": [1, 0], "further_charges_may_be_stable": true, "transition_levels": [{"charges": "+1/0", "above_valence_band_eV": 0.97, "below_conduction_band_eV": 0.0, "kind": "shallow donor"}]}, "structure": {"cell": {"a": 5.6, "b": 9.701, "c": 5.595, "beta": 109.46}, "sites": [["Y", "2a", 0, 0, 0], ["Sc", "2d", 0, 0.5, 0.5], ["Sc", "4g", 0, 0.3337, 0], ["Sc", "4h", 0, 0.1689, 0.5], ["N", "4i", 0.2582, 0, 0.7446], ["N", "8j", 0.2434, 0.3284, 0.7453]], "relaxed_in": "r²SCAN", "starting_structure": "a calculated one from the Alexandria database"}, "ground_state": {"method": "r²SCAN", "program": "our DFT code", "energy_above_hull_meV_per_atom": 39, "magnetic_order": "none"}, "notes_on_the_results": {"notes": ["VASP then ran DD-RSH-CAM on two of the defect's structures and on the perfect cell, with the atoms held. Those are the states that were stable in r²SCAN or might become so, with any other spin that lay lowest in PBEsol but that neither of the two could hold, and the hybrid hasn't tested any other charge. The valence-band top is the perfect cell's highest level, moved by r²SCAN's step from its k-point to the true top, and the gap of 1.0 eV is DD-RSH-CAM's by our DFT code. DD-RSH-CAM's share of exact exchange falls from 100% at short range to 10% at long range, which is the inverse of the crystal's electronic permittivity, and is half way between at 0.3 Å.", "As the Fermi level rises through the gap, the defect's charge goes from +1 to 0. (+1/0) is shallow: no deeper state of its electron was found, and a hydrogen-like model with a calculated band mass of 0.25 free-electron masses binds it by under 0.01 eV. No negative state was found to be stable in the gap.", "Counting from the valence-band top, the study from r²SCAN's energies, in HSE06's gap of 1.0 eV, has (+1/0) shallow, under 0.01 eV from the conduction-band bottom by a hydrogen-like model.", "At a charge of +1, it has 6 N at 2.20 to 2.28 Å, where Sc had 6 N at 2.21 to 2.31 Å.", "In DD-RSH-CAM some of the charge is in a band at a charge of 0, so that state is left out.", "Where Zr has a partly filled d or f shell, its levels are less sure, since its structures and spins come from semilocal functionals, and a hybrid too can misplace such a shell. At a charge of −1 the extra electrons spread widely from each of the search's usual starting structures that settled in PBEsol, whose conduction band lies too low. So four distorted starting structures were relaxed again at a k-point where that band lies 0.75 eV higher. None gave a settled structure with those electrons localised in the gap. A DX centre isn't ruled out.", "These further numbers aren't settled. A state at a charge of 0 isn't counted, since some of the charge is in a band. If it is counted, then by DD-RSH-CAM's own states, at +1 and 0, (+1/0) lies 0.23 eV inside the conduction band. The energy of so spread an electron depends on the cell. At its one k-point, the perfect crystal's lowest empty level lies 0.53 eV above the conduction-band bottom, and the electron gains up to 0.19 eV by exchange with itself.", "The remaining notes are on the crystal's structure and ground state.", "In r²SCAN, a gap as narrow as this crystal's is often half the real one, or less."]}, "run_times": {"this_property": ["Our DFT code, r²SCAN DFPT permittivity and Born charges with their ground state (12 atoms, 180 k-points, 8×8×8 k-mesh for the density and further k-points of its own for the field's response): 5.0 min on 4 vCPUs (Intel Xeon 6975P-C).", "Our DFT code, RPA@r²SCAN dielectric matrix at one q-point with its ground state (12 atoms, 5 k-points, 1,286 empty bands, 150 eV screening cutoff): 27 s on 16 vCPUs (Intel Xeon).", "Our DFT code, DD-RSH-CAM single point (12 atoms, 5×5×5 k-mesh): 1.8 min on 16 vCPUs (Intel Xeon).", "Our DFT code, DD-RSH-CAM's screened stand-in single point with band energies (12 atoms, 5×5×5 k-mesh, bands at 2 k-points): 2.3 min on 16 vCPUs (Intel Xeon).", "Our DFT code, r²SCAN single point (12 atoms, 4×4×4 k-mesh): 7 s on 4 vCPUs (Intel Xeon 6975P-C).", "Our DFT code, HSE06 single point with band energies (12 atoms, 5×5×5 k-mesh, bands at 2 k-points): 1.9 min on 16 vCPUs (Intel Xeon).", "Our DFT code, r²SCAN single point with band energies (12 atoms, 135 k-points, bands at 4 k-points): 12 s on 4 vCPUs (Intel Xeon 6975P-C).", "Our DFT code, r²SCAN DFPT Γ-point phonons, permittivity and Born charges with their ground state (12 atoms, 180 k-points, 8×8×8 k-mesh for the density and further k-points of its own for the field's response): 1.9 min on 16 vCPUs (AMD EPYC).", "pydefect, finite-size charge corrections, 12 runs: 1 to 3 s each on 4 vCPUs (AMD EPYC), summing to 28 s.", "Its runs, timed or not, include those on the perfect crystal, and the semilocal search for the defect's structures."]}}